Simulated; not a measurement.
{"series": "Reduction of Sn(IV) with 4 × L, at a net charge of −2, to Sn(II), with a proton for each electron", "what_changes": "the ligand L", "about": "These values are gathered from the members' own records, and the series may have further members that aren't given here. A pair of members is compared in the methods that have both. The methods disagree on it if two put it in opposite orders, each by more than any stated margin, and it's otherwise too close to tell if one is within that margin. Signs are counted likewise. A percentage is null where the mean size is within the margin. Agreement between methods doesn't show that they're right.", "quantities": [{"quantity": "standard potential against the hydrogen electrode, in V, with 12 outer waters", "methods_and_checks": ["Single points in def2-TZVPD and SMD water, with any CCSD(T) in a local approximation (DLPNO) and near its basis limit, on B3LYP-D4's structures and vibrations of the lowest forms that a learned potential proposed, at 25 °C. Any CCSD(T) has ωB97M-V's outer waters. All methods share their arrangements, which scatter by about 6 kJ/mol a solute, so small differences between members may be chance. Against 76 potentials that were measured, or follow from measured constants, ωB97M-V's values with 12 outer waters were 0.20 V off on average (34% of their mean size), with a mean error of +0.12. The other methods' average misses were: PBE0-D3(BJ) 0.19, r²SCAN-D4 0.31, CCSD(T) 0.08 (on 12). Between like-charged cases that differ only in the ion or the ligand, the 104 changes were off by 35% of their measured mean size, and 96% of the 83 of 0.2 V or more had the right sign. Within one oxidation state, the 46 changes were off by 14% of their measured mean size, and 100% of the 35 of 0.2 V or more had the right sign. The check of ωB97M-V, whose marks were 0.3 V, 50% and 85%, was passed."], "members": [{"member": "chloride", "note": "[SnCl₄(OH)₂]²⁻ + 2 H⁺ + 2 e⁻ ⇌ [SnCl₄]²⁻ + 2 H₂O. Its record lists a doubt.", "ωB97M-V": 0.25, "PBE0-D3(BJ)": 0.39, "r²SCAN-D4": 0.19, "CCSD(T)": 0.22}, {"member": "fluoride", "note": "[SnF₄(OH)₂]²⁻ + 2 H⁺ + 2 e⁻ ⇌ [SnF₄]²⁻ + 2 H₂O.", "ωB97M-V": 0.06, "PBE0-D3(BJ)": 0.13, "r²SCAN-D4": -0.01, "CCSD(T)": -0.04}], "agreement": {"margin": 0.05, "all methods": {"on_each_member's_sign": {"agree": 1, "disagree": 0, "too_close_to_tell": 1}, "on_each_pair's_order": {"agree": 1, "disagree": 0}}, "PBE0-D3(BJ) against ωB97M-V": {"on_each_member's_sign": {"agree": 2, "disagree": 0}, "on_each_pair's_order": {"agree": 1, "disagree": 0}, "mean_difference": 0.105, "mean_absolute_difference_as_percent_of_the_mean_size": 67.7, "mean_absolute_difference_in_changes_between_members_as_percent_of_their_mean_size": 36.8}, "r²SCAN-D4 against ωB97M-V": {"on_each_member's_sign": {"agree": 1, "disagree": 0, "too_close_to_tell": 1}, "on_each_pair's_order": {"agree": 1, "disagree": 0}, "mean_difference": -0.065, "mean_absolute_difference_as_percent_of_the_mean_size": 41.9, "mean_absolute_difference_in_changes_between_members_as_percent_of_their_mean_size": 5.3}, "CCSD(T) against ωB97M-V": {"on_each_member's_sign": {"agree": 1, "disagree": 0, "too_close_to_tell": 1}, "on_each_pair's_order": {"agree": 1, "disagree": 0}, "mean_difference": -0.065, "mean_absolute_difference_as_percent_of_the_mean_size": 41.9, "mean_absolute_difference_in_changes_between_members_as_percent_of_their_mean_size": 36.8}}}, {"quantity": "standard potential against the hydrogen electrode, in V, with no outer waters", "methods_and_checks": ["Single points in def2-TZVPD and SMD water, with any CCSD(T) in a local approximation (DLPNO) and near its basis limit, on B3LYP-D4's structures and vibrations of the lowest forms that a learned potential proposed, at 25 °C. Each species' form was chosen by ωB97M-V, allowing for outer waters, and so needn't be its lowest without them, or in another method. Against 76 potentials that were measured, or follow from measured constants, ωB97M-V's values with no outer waters were 0.47 V off on average (83% of their mean size), with a mean error of +0.43. The other methods' average misses were: PBE0-D3(BJ) 0.36, r²SCAN-D4 0.27, LC-ωPBE-D3(BJ) 0.44, CCSD(T) 0.29 (on 12). Between like-charged cases that differ only in the ion or the ligand, the 104 changes were off by 29% of their measured mean size, and 99% of the 83 of 0.2 V or more had the right sign. Within one oxidation state, the 46 changes were off by 18% of their measured mean size, and 100% of the 35 of 0.2 V or more had the right sign. The check of ωB97M-V, whose marks were 0.3 V, 50% and 85%, was missed."], "members": [{"member": "chloride", "note": "[SnCl₄(OH)₂]²⁻ + 2 H⁺ + 2 e⁻ ⇌ [SnCl₄]²⁻ + 2 H₂O. Its record lists a doubt.", "ωB97M-V": 0.28, "PBE0-D3(BJ)": 0.36, "r²SCAN-D4": 0.19, "LC-ωPBE-D3(BJ)": 0.17, "CCSD(T)": 0.26}, {"member": "fluoride", "note": "[SnF₄(OH)₂]²⁻ + 2 H⁺ + 2 e⁻ ⇌ [SnF₄]²⁻ + 2 H₂O.", "ωB97M-V": -0.07, "PBE0-D3(BJ)": -0.01, "r²SCAN-D4": -0.18, "LC-ωPBE-D3(BJ)": -0.15, "CCSD(T)": -0.17}], "agreement": {"margin": 0.05, "all methods": {"on_each_member's_sign": {"agree": 1, "disagree": 0, "too_close_to_tell": 1}, "on_each_pair's_order": {"agree": 1, "disagree": 0}}, "PBE0-D3(BJ) against ωB97M-V": {"on_each_member's_sign": {"agree": 1, "disagree": 0, "too_close_to_tell": 1}, "on_each_pair's_order": {"agree": 1, "disagree": 0}, "mean_difference": 0.07, "mean_absolute_difference_as_percent_of_the_mean_size": 40.0, "mean_absolute_difference_in_changes_between_members_as_percent_of_their_mean_size": 5.7}, "r²SCAN-D4 against ωB97M-V": {"on_each_member's_sign": {"agree": 2, "disagree": 0}, "on_each_pair's_order": {"agree": 1, "disagree": 0}, "mean_difference": -0.1, "mean_absolute_difference_as_percent_of_the_mean_size": 57.1, "mean_absolute_difference_in_changes_between_members_as_percent_of_their_mean_size": 5.7}, "LC-ωPBE-D3(BJ) against ωB97M-V": {"on_each_member's_sign": {"agree": 2, "disagree": 0}, "on_each_pair's_order": {"agree": 1, "disagree": 0}, "mean_difference": -0.095, "mean_absolute_difference_as_percent_of_the_mean_size": 54.3, "mean_absolute_difference_in_changes_between_members_as_percent_of_their_mean_size": 8.6}, "CCSD(T) against ωB97M-V": {"on_each_member's_sign": {"agree": 2, "disagree": 0}, "on_each_pair's_order": {"agree": 1, "disagree": 0}, "mean_difference": -0.06, "mean_absolute_difference_as_percent_of_the_mean_size": 34.3, "mean_absolute_difference_in_changes_between_members_as_percent_of_their_mean_size": 22.9}}}]}